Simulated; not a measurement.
{"formula": "Cs3Ba2CeO6", "space_group": "C2/m", "property": "electric field gradients and quadrupole couplings", "method": {"name": "r²SCAN", "program": "our DFT code", "known_error": "In our tests on 74 crystals, none a known magnet or with a U, 83 quadrupole couplings lay typically 10% from the measured ones, but small ones can be far off, and in four salts with nearly degenerate d orbitals Fe's Mössbauer splittings were mostly 1.6 to 3 times too large."}, "notes": ["The gradients are for atoms at rest. Vzz is the tensor's principal value of largest size. A coupling is the size of eQVzz/h, for the isotope's tabulated quadrupole moment Q (Stone, IAEA, INDC(NDS)-0833, 2021). A site's number counts its element's sites in the structure's order.", "Spin–orbit coupling is left out, which can move the gradients at and beside Ce. In our tests it moved some heavy elements' by next to nothing, and Bi's in Bi₂Se₃ by over half.", "The gradients are those of the magnetic state, whose order, uneven filling of the orbitals or slight distortion can give a site a gradient or an asymmetry that the structure's symmetry forbids. Where it makes a site's atoms differ, the largest is given. An NQR line leaves out the hyperfine field of that order, which would split it.", "The remaining notes are on the crystal's structure and ground state.", "r²SCAN leaves the 4f electron of trivalent Ce at the Fermi level, which can make an insulator a metal. A partly filled 4f shell has several states in r²SCAN, and a calculation can end in one that is up to 0.1 eV per atom above the lowest.", "Without a U, r²SCAN can turn an insulating oxide or halide with moments into a metal.", "r²SCAN can give a metal moments that are too large, or that the real one lacks, and can choose the wrong order."], "caution": "Some of these results are doubtful; see the notes after them.", "structure": {"cell": {"a": 6.738, "b": 11.575, "c": 7.198, "beta": 108.5}, "sites": [["Cs", "2a", 0, 0, 0], ["Cs", "4g", 0, 0.3336, 0], ["Ba", "4h", 0, 0.1657, 0.5], ["Ce", "2d", 0, 0.5, 0.5], ["O", "4i", 0.2733, 0, 0.6844], ["O", "8j", 0.2018, 0.358, 0.6788]], "relaxed_in": "r²SCAN", "starting_structure": "a calculated one from the Alexandria database"}, "values": {"sites": {"Cs1": {"Vzz_1e21_V_per_m2": -22.6, "asymmetry": 0.0, "isotope": "133Cs", "quadrupole_coupling_size_MHz": 1.88, "highest_NQR_line_MHz": 0.402}, "Cs2": {"Vzz_1e21_V_per_m2": -17.4, "asymmetry": 0.18, "isotope": "133Cs", "quadrupole_coupling_size_MHz": 1.44, "highest_NQR_line_MHz": 0.308}, "Ba": {"Vzz_1e21_V_per_m2": 21.4, "asymmetry": 0.03, "isotope": "137Ba", "quadrupole_coupling_size_MHz": 122, "highest_NQR_line_MHz": 61.0}, "Ce": {"Vzz_1e21_V_per_m2": null}, "O1": {"Vzz_1e21_V_per_m2": 1.49, "asymmetry": 0.74, "Vzz_axis": "along b", "isotope": "17O", "quadrupole_coupling_size_MHz": 0.919, "highest_NQR_line_MHz": 0.254}, "O2": {"Vzz_1e21_V_per_m2": 2.34, "asymmetry": 0.53, "Vzz_axis": "towards a neighbouring Ce", "isotope": "17O", "quadrupole_coupling_size_MHz": 1.45, "highest_NQR_line_MHz": 0.414}}}, "ground_state": {"method": "r²SCAN", "program": "our DFT code", "energy_above_hull_meV_per_atom": 47, "magnetic_order": "ferromagnetic", "kind_of_order_is_decided_in_this_method": false}, "repeats": [{"of": "a calculation of field gradients", "report": ["Where the record gives no value, any figure that this repeat has for it isn't a value either.", "Electric field gradients at O, by VASP in r²SCAN, for the crystal at rest. Vzz is the tensor's principal value of largest size, in 10²¹ V/m², and η its asymmetry. C_Q is the size of eQVzz/h, for ¹⁷O, which has spin 5/2 and Q = −25.6 mb. Every atom is held where it was in our DFT code's calculation of the field gradients.", "O1: Vzz = +1.64 along b and η = 0.69, so ¹⁷O has C_Q = 1.02 MHz and its highest NQR line at 0.283 MHz.", "O2: Vzz = +2.26 towards a neighbouring Ce and η = 0.60, so ¹⁷O has C_Q = 1.40 MHz and its highest NQR line at 0.395 MHz.", "Of these sites O2 counts, since its gradient is the largest.", "Vzz at other sites: Cs1 −22.8, Cs2 −17.5, Ba +21.0, Ce +8.99. Vzz at Ce is unsure, since the f shell may be partly filled, and this calculation can't be relied on for which of its orbitals are filled.", "Spin–orbit coupling is left out, which can move the gradients at and beside Ce.", "In our tests in r²SCAN, gradients of over 10²¹ V/m² differed between the two codes by 2.5% in the median, and by 14% or more at one site in ten.", "The number of sites follows from the structure, which the repeat holds, so it isn't checked."]}], "notes_on_the_results": {"notes": ["In 10²¹ V/m², Vzz comes out as +8.88 (asymmetry 0.30) at Ce. That isn't given as a value, since the f shell may be partly filled, and this calculation can't be relied on for which of its orbitals are filled.", "By Löwdin's projections, O1's p orbital along the axis of Vzz holds 1.60 electrons, and the two across it 1.63 each on average; O2's p orbital along the axis of Vzz holds 1.55 electrons, and the two across it 1.65 each on average. These counts move charge from anions to cations, so they compare only between sites with like neighbours, and to about 0.03 electron. In our tests an imbalance of under 0.2 electron followed the gradient poorly.", "At Cs1, Cs2 and Ba, a coarser mesh of k-points may change the gradient by up to a quarter, or by 0.04 × 10²¹ V/m² where it is small.", "The remaining notes are on the crystal's structure and ground state.", "The magnetic order is undecided, since a rougher run with opposed spins, which are slight within the atomic spheres, ended near or below parallel spins and wasn't followed up.", "The ground state's Fermi level lies about 0.2 eV below a gap of about 2.5 eV, with 1 hole between them for every 12 atoms."]}, "run_times": {"this_property": ["Our DFT code, r²SCAN single point with electric field gradients, 2 runs (12 atoms, spin-polarised): 44 s (800 k-points) and 80 s (360 k-points) on 16 vCPUs.", "Our DFT code, r²SCAN single point (12 atoms, 360 k-points, spin-polarised): 70 s on 16 vCPUs (Intel Xeon).", "Together these used 52 vCPU-minutes."]}}